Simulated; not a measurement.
{"formula": "TlPuO(AsO4)", "space_group": "C2/c", "property": "relaxed structure and formation energy", "method": {"name": "r²SCAN", "program": "dft", "known_error": "On compounds of Pa to Cm in our tests, with or without rVV10, it missed over 50 measured formation enthalpies by 0.07 to 0.08 eV per atom and 147 volumes by 2.2% on average."}, "notes": ["A learned potential took the relaxation's first steps, and DFT finished it. No distortion of lower symmetry was looked for, except any that an order of spins or orbitals brings, so the crystal may be unstable against one.", "The values with spin–orbit coupling rest on a further run, with no atom moved and the spins started along c. All the others leave it out. With Pa to Cm we haven't tested the coupling's effect on the formation energy against measurement, and it can differ much between functionals and between programs.", "The hull is built from a list of measured and predicted phases of these elements, in the same method. Most of those were relaxed by a learned potential and then loosely by DFT, which in a few left the potential's cell as it was.", "In our tests the cohesive energies of Th to Cm missed by up to 1 eV per atom.", "Without spin–orbit coupling, which lowers free atoms of Tl, Pb, Bi and Po, the cohesive energy is too high.", "The density takes Pu's mass number as 244.", "A label such as O1 counts that element's sites, in the structure's order.", "Our list of phases has no other structure of this formula, so none was compared.", "A partly filled 5f shell has several states in r²SCAN, and a calculation can end in one that is up to 0.1 eV per atom above the lowest, with another gap and another ranking of the magnetic orders.", "The moments on plutonium are the spins alone, without the orbital moment, which opposes the spin and is usually as large or larger. The real moments on plutonium, and their order, may be quite different, or they may vanish.", "Plutonium has no stable isotope, so this crystal is radioactive.", "With spin–orbit coupling a gap in r²SCAN is usually too narrow, so it needn't be nearer the real one than the gap without.", "r²SCAN can choose the wrong magnetic order, or give one to a crystal that really has none."], "caution": "Some of these results are doubtful; see the notes after them.", "structure": {"cell": {"a": 7.507, "b": 10.018, "c": 7.958, "beta": 116.42}, "sites": [["Tl", "4e", 0, 0.33, 0.25], ["Pu", "4a", 0, 0, 0], ["As", "4e", 0, 0.6887, 0.25], ["O", "4e", 0, 0.0653, 0.25], ["O", "8f", 0.0846, 0.213, 0.6262], ["O", "8f", 0.1843, 0.4112, 0.8981]], "relaxed_in": "r²SCAN", "before_relaxation": {"source": "a calculated one from the Alexandria database", "space_group": "C2/c", "cell": {"a": 7.586, "b": 10.085, "c": 8.002, "beta": 115.57}, "sites": [["Tl", "4e", 0, 0.3305, 0.25], ["Pu", "4a", 0, 0, 0], ["As", "4e", 0, 0.6871, 0.25], ["O", "4e", 0, 0.0595, 0.25], ["O", "8f", 0.0831, 0.2134, 0.6213], ["O", "8f", 0.1853, 0.4153, 0.8949]]}}, "values": {"formation_energy_eV_per_atom": -2.09, "energy_above_hull_meV_per_atom": 35, "cohesive_energy_eV_per_atom": 4.89, "band_gap_eV": 0.95, "gap_is_direct": true, "least_direct_gap_eV": 0.95, "density_g_per_cm3": 7.48, "volume_Å3_per_atom": 16.75, "magnetic_order": "ferromagnetic", "kind_of_order_is_decided_in_this_method": false, "net_moment_μB_per_formula_unit": 4.0, "formation_energy_with_spin_orbit_eV_per_atom": -2.081, "band_gap_with_spin_orbit_eV": 0.79, "dimensions_of_bonding": 3, "is_polar": false, "nearest_neighbours_Å": {"As–O": 1.69, "Pu–O": 2.09, "Tl–O": 2.65}, "neighbours": {"Tl": "7 O at 2.65 to 3.01 Å", "Pu": "6 O (2 at 2.09, 2 at 2.31 and 2 at 2.32 Å) [PuO₆ octahedron, uneven bonds, angles 81 to 99°]", "As": "4 O (2 at 1.69 and 2 at 1.70 Å) [AsO₄ tetrahedron]", "O1": "2 Pu at 2.09 Å (144° apart) and 1 Tl at 2.65 Å", "O2": "1 As at 1.70 Å, 1 Pu at 2.32 Å and 2 Tl at 2.85 and 3.01 Å", "O3": "1 As at 1.69 Å, 1 Pu at 2.31 Å and 1 Tl at 2.93 Å"}, "shortest_distances_of_other_pairs_Å": {"Tl–Pu": 3.78, "Pu–Pu": 3.98}, "lowest_mixture_of_other_formulas": [{"formula": "TlAsO3", "space_group": "R-3", "share_of_atoms": 0.625, "formation_energy_eV_per_atom": -1.251, "structure_is_by_analogy": true}, {"formula": "PuO2", "space_group": "Fm-3m", "share_of_atoms": 0.375, "formation_energy_eV_per_atom": -3.581, "structure_is_from": "the Materials Project"}], "energy_above_that_mixture_meV_per_atom": 35}, "notes_on_the_results": {"notes": ["Through its 7 O, Tl shares edges with 2 Tl, 4 Pu and 1 As, and corners with 4 As. Through its 6 O, Pu shares edges with 4 Tl, and corners with 2 Pu (Pu–O–Pu 144°) and 4 As. Through its 4 O, As shares an edge with 1 Tl, and corners with 4 Tl and 4 Pu.", "The formation energy is relative to hcp Tl, distorted δ-Pu (not its usual form, antiferromagnetic in r²SCAN, unlike the real metal), black As (not its usual form) and O₂ molecules.", "The magnetic order is undecided, since the lowest states are too close to rank with confidence.", "The band gap is direct, at the zone-boundary point k = (0.5, 0.5, 0). Both edges of the gap belong to the majority spin. r²SCAN puts the filled 5f levels of plutonium too high and the empty ones too low, so the real gap may be much wider than r²SCAN's, as it was by 1.5 to 2 eV in our tests of three dioxides. Here k is in the reciprocal axes of the conventional cell.", "Spin–orbit coupling changes the gap by at most a third, and on average narrows the direct gaps by under a third of the least one, so the bands are taken not to be inverted by it."]}, "run_times": {"relaxation_and_ground_state": ["The learned potential PET-OMat, first guess at the structure, which DFT may not use (16 atoms): 7 s on 4 vCPUs (Intel Xeon).", "r²SCAN single point (16 atoms, 36 k-points, spin-polarised): 81 s on 4 vCPUs (Intel Xeon).", "r²SCAN single point, 14 runs (spin-polarised): from 22 s (16 atoms, 84 k-points, light settings) to 4.2 min (64 atoms, 24 k-points, light settings) on 16 vCPUs, summing to 15 min.", "r²SCAN relaxation, 4 runs (spin-polarised): from 2.7 min (16 atoms, 160 k-points, 2 steps) to 11 min (32 atoms, 90 k-points, 2 steps) on 16 vCPUs (Intel Xeon), summing to 20 min.", "r²SCAN single point with band energies, 3 runs (16 atoms, spin-polarised): from 22 s (45 k-points, bands at 16 k-points) to 1.8 min (180 k-points, bands at 51 k-points) on 16 vCPUs (Intel Xeon), summing to 3.6 min.", "r²SCAN+SOC single point with band energies, 2 runs (16 atoms, 45 k-points): 3.9 min (bands at 16 k-points) and 13 min (with a search for the band edges over many further k-points) on 16 vCPUs (Intel Xeon).", "Together these used 15 vCPU-hours."]}}